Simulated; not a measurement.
{"formula": "AcFeO3", "space_group": "Imma", "property": "orbital make-up of the electronic states", "method": {"name": "r²SCAN+U (U = 2.5 eV on Fe), with Löwdin's projections of the states", "program": "our DFT code", "known_error": "In our tests on eleven compounds of Cr to Ni, VASP's U, which acts on other orbitals than our DFT code's, gave the d states 1 to 9 points more of the valence edge, in one made the lowest empty state another band's, and moved the d states' centre up by up to 0.4 eV and the anion's p down by up to 0.6 in the five where those were compared, while another choice of orbitals often changes a share by 10 to 60% of itself."}, "notes": ["Our DFT code projects the states on free atoms' orbitals, made orthogonal by Löwdin's method, and our own script averages over energy, so counts and shares are approximate.", "A shell's centre is the mean energy of the middle 80% of its filled states, over all its element's atoms, and its marks are the means around their 10% and 90% points. Its count includes its share of the bonds, so a formally empty shell has one too.", "What a shell has below the lowest energy that is counted, as in the 2s bands of N, O and F, is left out, so its count can be short.", "Energies are from the valence-band top, and states are counted down to −12 eV. A shell may have gaps between its marks, so its centre is a mean and needn't be a level. Weight in a distant band can pull a mark far out, and the centre too.", "The U lowers the filled states of the shell that it acts on and raises the empty ones, so these figures depend on its size.", "The shares of the highest filled and the lowest empty state are means over any states that are degenerate with them. Those within 0.3 eV can differ, since a flatter band nearby can outweigh that state.", "The rest of the states lies in shells that aren't named, such as most elements' outer s, or in no orbital, as between the atoms. Most metals' empty p shells aren't projected on, so their neighbours' counts and shares take in part of that weight.", "The d shell of Ac is wide enough to take in part of the neighbours' states, so its weight in the filled states can be too high.", "The f shell of Ac is empty in the free atom, so its count is mixed in from other states, and its weight in the filled states depends much on the projection.", "The values leave out spin–orbit coupling.", "The remaining notes are on the crystal's structure and ground state.", "In our tests on oxides, the gap in r²SCAN with a U missed measured ones by 0.5 eV on average, and was about as often too wide as too narrow.", "r²SCAN+U can choose the wrong magnetic order, or give one to a crystal that really has none."], "structure": {"cell": {"a": 5.627, "b": 7.953, "c": 5.674}, "sites": [["Fe", "4a", 0, 0, 0], ["Ac", "4e", 0, 0.25, 0.4974], ["O", "4e", 0, 0.25, 0.9463], ["O", "8g", 0.25, 0.0284, 0.25]], "relaxed_in": "r²SCAN+U (U = 2.5 eV on Fe)", "starting_structure": "a calculated one from the Open Quantum Materials Database"}, "values": {"filled_shells": {"Fe 3d": {"electrons_per_atom": 5.7, "centre_eV": -5.44, "lower_mark_eV": -6.6, "upper_mark_eV": -1.5}, "Ac 6d": {"electrons_per_atom": 1.1, "centre_eV": -2.94, "lower_mark_eV": -5.2, "upper_mark_eV": -1.5}, "Ac 5f": {"electrons_per_atom": 0.4, "centre_eV": -2.62, "lower_mark_eV": -5.4, "upper_mark_eV": -1.2}, "O 2p": {"electrons_per_atom": 4.9, "centre_eV": -2.44, "lower_mark_eV": -5.1, "upper_mark_eV": -0.8}}, "shares_within_0.3_eV_of_the_valence_band_top_percent": {"O 2p": 78, "Fe 3d": 18, "Ac 6d": 1, "the rest": 3}, "shares_within_0.3_eV_of_the_conduction_band_bottom_percent": {"Fe 3d": 88, "O 2p": 8, "Ac 6d": 2, "Ac 5f": 1, "the rest": 1}, "shares_of_the_highest_filled_state_percent": {"O 2p": 80, "Fe 3d": 17, "the rest": 3}, "shares_of_the_lowest_empty_state_percent": {"Fe 3d": 91, "O 2p": 4, "Ac 6d": 3, "Ac 5f": 2, "the rest": 1}}, "ground_state": {"method": "r²SCAN+U", "program": "our DFT code", "energy_above_hull_meV_per_atom": 0, "magnetic_order": "antiferromagnetic"}, "notes_on_the_results": {"notes": ["The remaining notes are on the crystal's structure and ground state.", "The crystal's relaxation began in space group Pnma with 20 atoms in the primitive cell, and ended within 0.03 Å of the higher symmetry of space group Imma."]}, "run_times": {"this_property": ["Our DFT code, r²SCAN+U single point with density of states (20 atoms, 100 k-points, 700-point k-mesh for the density of states, spin-polarised): 4.0 min on 16 vCPUs (Intel Xeon)."]}}